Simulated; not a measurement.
{"material": "amorphous SiO₂/largely crystalline HfO₂ with an oxide layer of 50% La and 50% Sr", "family": "dipole layers between amorphous silica and largely crystalline hafnia", "design": {"dopant": "La", "codopant": "Sr", "share": 50}, "added_cations_1e14_per_cm2": {"La": 3.63, "Sr": 3.63}, "method": "Learned potentials made this structure. NEP89 quenched the two films, and PET-MAD relaxed them, and then, with every mass set to 25 u, melted the middle of the stack at 5000 K, held it at 3200 K for 4.5 ps, cooled it to 1400 K in 9 ps and then to 100 K, and relaxed it. r²SCAN at 500 eV (PAW, Γ point, dipole correction) then relaxed it for up to 12 steps, towards 0.12 eV/Å. Atoms tagged 0 stayed where the potentials put them, and those tagged 2 moved as one body. The undoped stacks' and crystalline oxides' values were calculated beforehand in the DFT code, with the same PAW files. A threshold shift is the vacuum step of a blank, which is the same stack with a layer of HfO₂, less this stack's.", "check_against_measurements": "This method missed its check: for six elements, differences between mean shifts were 0.32 V off, where 0.25 was allowed and predicting no change gives 0.44. That supports a large change's direction, and not its size. The other quantities are unchecked. Measured with Sr alone, in other stacks: the most negative of five caps of unknown dose (Kirsch et al., Applied Physics Letters, 2008), whose shifts were 0.25 to 0.6 V in size (Sivasubramani et al., VLSI Symposium 2007).", "limits": "There is no silicon channel, gate metal or fixed charge, and the layer was put at the interface by hand. The potentials have no explicit long-range electrostatics. PET-MAD's energies favour large dipoles more than r²SCAN's do, so it probably exaggerates differences between layers. The slab's free faces can set its gap. The melt's height is fixed by an assumed volume for each oxide, which the added thickness mostly repeats.", "note": "This is one small glass. Its step scatters from glass to glass by 0.6 to 1.2 V, depending on the layer, so only the mean of many is a prediction. A state's shares are as the DFT code divides it among the atoms, and another division would give other shares.", "zero_of_the_shifts": "The blank only adds HfO₂ to HfO₂, which should shift nothing, yet its vacuum step lies 0.26 ± 0.05 V from that of the stack with no layer, for an unknown cause. So the zero of these shifts is unsure by about that much, and those from the blank were mostly more negative than the measured ones.", "threshold_shift_of_all_cells_V": {"mean": -0.976, "standard_error": 0.083, "cells": 127, "mean_from_the_stack_with_no_layer": -0.716}, "r2SCAN": {"vacuum_step_hafnia_less_silica_eV": -1.521, "slab_gap_eV": 4.11, "highest_filled_state_shares": {"O": 0.95, "Si": 0.0, "Hf": 0.04, "Sr": 0.0, "La": 0.01}, "lowest_empty_state_shares": {"O": 0.26, "Si": 0.01, "Hf": 0.13, "Sr": 0.01, "La": 0.59}, "threshold_shift_V": -0.023, "largest_force_left_eV_per_angstrom": 0.854, "dopants": {"La": {"effective_coordination_number": 5.02, "oxygen_bond_angstrom": 2.445, "share_of_its_oxygens_on_Si": 0.7, "share_of_its_oxygens_on_Hf": 0.4}, "Sr": {"effective_coordination_number": 5.4, "oxygen_bond_angstrom": 2.51, "share_of_its_oxygens_on_Si": 0.94, "share_of_its_oxygens_on_Hf": 0.11}}, "Si_O_Si_bridges": 39, "oxygens_on_one_Si": 18, "O_O_bonds": 0}, "structure_from_the_learned_potentials": {"cell_angstrom": [10.5, 10.5, 30.0], "elements": "O Si Si Si O O O Si O O O O O O O Si O O Si Si O O Si O O Si O O Si O Si O Si O Si O O O Si O O O O O Si Si O O O Si O O O O Si O O Si O O O O O Si O Si O Si Si Si O O O O O Hf O Hf O O Hf Hf Hf Hf Hf O O O Hf O O O O Hf O Hf O O O O O O O O O O O O O Hf O Hf Hf O Hf Hf O O O O Hf Hf O O O Hf O O Hf O Hf Hf Hf O O O Hf O O O O Hf O O O Sr Sr O La Sr O La O Sr O La O O O O O La", "tags": "111010100110101011000100100011101000011111101111011010101000010100111010111121111111212121222221221212221222122122211111211122211122221122122121111111111111111111", "positions_angstrom": [[9.689, 9.3, 15.588], [6.297, 9.937, 10.507], [1.34, 8.248, 12.123], [6.634, 8.382, 7.744], [9.957, 0.852, 12.448], [3.826, 2.789, 9.059], [6.829, 9.182, 11.798], [9.465, 2.589, 8.511], [0.504, 2.255, 8.048], [8.496, 2.406, 17.039], [1.551, 10.384, 20.646], [0.215, 10.23, 8.005], [4.629, 9.887, 10.625], [9.564, 5.928, 6.324], [6.71, 1.03, 10.322], [0.152, 10.073, 6.37], [0.647, 2.898, 11.654], [7.633, 3.687, 11.116], [8.408, 1.641, 6.075], [4.251, 2.934, 7.519], [5.741, 6.997, 7.746], [2.424, 7.122, 12.459], [5.97, 5.375, 7.666], [7.142, 5.053, 6.603], [2.209, 9.536, 11.597], [5.689, 0.572, 6.337], [8.088, 7.968, 7.2], [10.138, 7.206, 8.635], [10.399, 1.572, 11.097], [0.153, 7.816, 11.063], [7.214, 5.17, 10.501], [8.391, 1.663, 7.71], [3.763, 2.862, 10.67], [6.766, 9.087, 9.186], [2.854, 0.858, 6.382], [1.548, 0.157, 5.71], [4.211, 0.313, 5.667], [1.002, 0.793, 10.2], [10.122, 6.586, 10.145], [5.07, 6.421, 14.439], [2.868, 4.137, 11.093], [6.666, 0.622, 14.996], [5.238, 3.034, 11.269], [4.683, 4.481, 7.22], [0.7, 9.107, 15.01], [3.543, 10.458, 11.744], [6.314, 5.914, 11.577], [9.295, 2.108, 10.04], [3.076, 2.492, 6.457], [5.75, 7.243, 15.694], [0.585, 5.33, 10.592], [6.43, 4.784, 9.102], [8.597, 6.047, 10.364], [9.149, 4.119, 8.115], [8.976, 3.472, 15.942], [2.651, 0.53, 7.993], [3.189, 1.519, 11.398], [9.586, 7.378, 7.101], [9.504, 0.503, 5.676], [8.792, 3.213, 5.676], [6.974, 1.133, 5.486], [7.043, 1.736, 12.731], [6.045, 9.573, 6.831], [6.698, 2.344, 11.284], [5.433, 1.809, 7.373], [8.686, 4.574, 6.621], [0.425, 8.662, 13.42], [6.994, 2.021, 14.333], [1.363, 4.388, 11.676], [1.196, 0.878, 8.626], [8.552, 2.687, 14.518], [10.424, 8.464, 6.204], [7.132, 0.393, 19.261], [2.981, 3.038, 18.769], [1.204, 7.77, 15.794], [6.928, 4.187, 20.464], [10.306, 1.31, 22.699], [3.307, 4.18, 20.336], [3.316, 5.538, 18.639], [8.588, 5.22, 20.154], [1.661, 6.77, 18.974], [10.269, 4.187, 20.474], [10.407, 9.161, 20.334], [6.754, 9.128, 20.33], [6.806, 5.09, 24.087], [1.47, 5.282, 20.399], [5.057, 9.042, 24.452], [2.959, 3.966, 15.932], [5.057, 7.674, 22.981], [5.021, 7.885, 20.819], [3.302, 3.839, 22.501], [6.806, 6.557, 22.693], [10.309, 3.839, 22.504], [10.305, 5.088, 24.09], [3.304, 1.31, 22.696], [8.591, 1.787, 18.894], [5.053, 3.792, 24.452], [1.558, 9.038, 24.453], [10.434, 3.033, 18.882], [10.305, 6.558, 22.697], [5.117, 10.381, 20.651], [1.558, 3.791, 24.464], [1.555, 0.981, 24.514], [8.556, 0.984, 24.513], [1.437, 1.687, 17.244], [8.552, 6.236, 24.511], [6.813, 3.837, 22.504], [5.057, 0.982, 24.506], [4.921, 2.742, 20.805], [5.056, 2.423, 22.98], [6.813, 9.086, 22.498], [1.544, 3.688, 17.243], [1.555, 7.673, 22.979], [1.555, 6.235, 24.511], [8.556, 7.675, 22.979], [1.525, 1.406, 19.229], [7.314, 7.485, 15.289], [6.641, 7.974, 18.753], [8.388, 4.957, 15.984], [1.572, 7.88, 20.818], [10.306, 10.335, 24.084], [3.326, 9.397, 20.402], [5.021, 1.584, 17.26], [8.575, 2.676, 20.814], [3.308, 6.559, 22.697], [6.808, 10.338, 24.083], [10.308, 9.087, 22.497], [0.049, 8.029, 18.687], [5.218, 1.378, 19.244], [1.591, 2.727, 20.888], [1.555, 2.426, 22.988], [8.558, 2.427, 22.986], [3.305, 10.334, 24.083], [8.561, 3.793, 24.463], [10.012, 0.389, 19.27], [8.584, 8.386, 20.848], [3.305, 5.087, 24.088], [6.81, 1.309, 22.694], [3.35, 0.441, 19.027], [5.058, 6.235, 24.514], [8.559, 9.041, 24.454], [4.957, 6.894, 18.892], [3.305, 9.086, 22.496], [1.633, 10.45, 14.934], [3.293, 8.105, 18.794], [7.149, 5.248, 13.768], [2.536, 6.082, 14.646], [6.016, 3.25, 14.713], [9.377, 7.211, 16.739], [4.834, 7.639, 12.201], [5.567, 6.222, 17.018], [0.787, 2.068, 14.065], [4.874, 8.557, 16.014], [8.245, 9.684, 13.627], [4.151, 10.287, 13.214], [4.235, 0.095, 15.548], [5.269, 5.269, 20.14], [0.671, 5.562, 17.673], [6.7, 3.015, 18.889], [0.095, 3.527, 15.763], [1.328, 4.537, 13.267], [5.121, 3.81, 16.772]]}, "structure_after_r2SCAN": {"cell_angstrom": [10.5, 10.5, 30.0], "elements": "O Si Si Si O O O Si O O O O O O O Si O O Si Si O O Si O O Si O O Si O Si O Si O Si O O O Si O O O O O Si Si O O O Si O O O O Si O O Si O O O O O Si O Si O Si Si Si O O O O O Hf O Hf O O Hf Hf Hf Hf Hf O O O Hf O O O O Hf O Hf O O O O O O O O O O O O O Hf O Hf Hf O Hf Hf O O O O Hf Hf O O O Hf O O Hf O Hf Hf Hf O O O Hf O O O O Hf O O O Sr Sr O La Sr O La O Sr O La O O O O O La", "tags": "111010100110101011000100100011101000011111101111011010101000010100111010111121111111212121222221221212221222122122211111211122211122221122122121111111111111111111", "positions_angstrom": [[9.814, 9.266, 15.354], [6.344, 10.025, 10.461], [1.493, 8.264, 12.071], [6.634, 8.382, 7.744], [10.067, 0.978, 12.512], [3.826, 2.789, 9.059], [6.9, 9.294, 11.755], [9.465, 2.589, 8.511], [0.504, 2.255, 8.048], [8.546, 2.838, 16.806], [1.506, 11.111, 20.375], [0.215, 10.23, 8.005], [4.676, 9.991, 10.618], [9.564, 5.928, 6.324], [6.764, 1.107, 10.246], [0.152, 10.073, 6.37], [0.72, 3.004, 11.632], [7.68, 3.77, 11.091], [8.408, 1.641, 6.075], [4.251, 2.934, 7.519], [5.741, 6.997, 7.746], [2.577, 7.092, 12.077], [5.97, 5.375, 7.666], [7.142, 5.053, 6.603], [2.266, 9.613, 11.584], [5.689, 0.572, 6.337], [8.088, 7.968, 7.2], [10.138, 7.206, 8.635], [10.473, 1.665, 11.125], [0.153, 7.88, 11.168], [7.244, 5.224, 10.454], [8.391, 1.663, 7.71], [3.805, 2.911, 10.667], [6.766, 9.087, 9.186], [2.854, 0.858, 6.382], [1.548, 0.157, 5.71], [4.211, 0.313, 5.667], [1.035, 0.842, 10.207], [10.147, 6.66, 10.167], [5.111, 6.571, 14.403], [2.93, 4.203, 11.058], [6.744, 0.982, 15.014], [5.292, 3.086, 11.238], [4.683, 4.481, 7.22], [0.897, 9.244, 15.078], [3.602, 10.534, 11.764], [6.308, 6.002, 11.469], [9.337, 2.148, 10.062], [3.076, 2.492, 6.457], [5.798, 7.516, 15.546], [0.633, 5.41, 10.517], [6.43, 4.784, 9.102], [8.623, 6.118, 10.392], [9.149, 4.119, 8.115], [8.977, 3.935, 15.732], [2.651, 0.53, 7.993], [3.24, 1.595, 11.458], [9.586, 7.378, 7.101], [9.504, 0.503, 5.676], [8.792, 3.213, 5.676], [6.974, 1.133, 5.486], [7.139, 1.798, 12.661], [6.045, 9.573, 6.831], [6.759, 2.414, 11.225], [5.433, 1.809, 7.373], [8.686, 4.574, 6.621], [1.007, 8.48, 13.604], [7.044, 2.328, 14.215], [1.426, 4.5, 11.616], [1.196, 0.878, 8.626], [8.563, 3.104, 14.333], [10.424, 8.464, 6.204], [7.097, 1.089, 19.02], [2.978, 3.746, 18.486], [1.52, 8.179, 16.155], [6.878, 4.919, 20.111], [10.282, 2.115, 22.379], [3.28, 4.977, 19.997], [3.287, 6.281, 18.213], [8.538, 5.935, 19.701], [1.631, 7.572, 18.421], [10.293, 4.992, 20.09], [10.38, 9.846, 20.032], [6.721, 9.834, 20.019], [6.782, 5.894, 23.767], [1.488, 6.068, 20.026], [5.034, 9.846, 24.132], [2.92, 4.503, 15.722], [5.034, 8.478, 22.661], [5.002, 8.604, 20.472], [3.278, 4.644, 22.181], [6.782, 7.362, 22.373], [10.286, 4.643, 22.184], [10.282, 5.892, 23.77], [3.28, 2.114, 22.376], [8.56, 2.45, 18.705], [5.03, 4.597, 24.132], [1.535, 9.843, 24.133], [10.414, 3.674, 18.621], [10.281, 7.362, 22.377], [5.081, 11.095, 20.373], [1.534, 4.596, 24.144], [1.532, 1.785, 24.194], [8.532, 1.789, 24.193], [1.398, 2.319, 16.944], [8.529, 7.041, 24.191], [6.789, 4.641, 22.184], [5.033, 1.787, 24.186], [4.921, 3.512, 20.508], [5.033, 3.228, 22.66], [6.79, 9.891, 22.178], [1.493, 4.346, 17.035], [1.532, 8.477, 22.658], [1.531, 7.039, 24.191], [8.533, 8.48, 22.659], [1.476, 2.096, 18.976], [7.278, 7.933, 15.017], [6.658, 8.702, 18.415], [8.305, 5.376, 15.831], [1.586, 8.626, 20.431], [10.282, 11.14, 23.764], [3.28, 10.102, 20.087], [4.988, 2.1, 16.998], [8.535, 3.462, 20.53], [3.284, 7.363, 22.377], [6.785, 11.143, 23.763], [10.284, 9.892, 22.177], [-0.094, 8.689, 18.417], [5.175, 2.082, 18.997], [1.563, 3.502, 20.577], [1.532, 3.23, 22.668], [8.534, 3.232, 22.666], [3.282, 11.139, 23.763], [8.538, 4.597, 24.142], [9.978, 1.065, 19.011], [8.544, 9.094, 20.559], [3.281, 5.892, 23.768], [6.786, 2.114, 22.373], [3.303, 1.168, 18.78], [5.034, 7.039, 24.194], [8.536, 9.846, 24.134], [4.937, 7.635, 18.509], [3.282, 9.891, 22.176], [1.667, 10.676, 14.94], [3.313, 8.887, 18.442], [7.313, 5.55, 13.571], [2.543, 6.46, 14.423], [6.04, 3.576, 14.422], [8.982, 7.604, 16.816], [4.914, 7.743, 12.048], [5.897, 6.59, 16.941], [0.832, 2.346, 14.155], [4.842, 8.725, 16.031], [8.207, 9.969, 13.602], [4.233, 10.297, 13.22], [4.283, 0.339, 15.537], [5.222, 6.019, 19.799], [0.46, 6.091, 17.573], [6.663, 3.69, 18.573], [0.067, 4.114, 15.546], [1.343, 4.75, 13.187], [5.096, 4.33, 16.42]]}, "run_times": ["melt and quench of 2 cells with the learned potential PET-MAD, 64 runs (162 atoms): 2,197 to 5,242 s each on 4 vCPUs (AMD EPYC, Intel Xeon).", "r²SCAN relaxation, 128 runs (162 atoms): 117 to 1,333 s each on 16 vCPUs (AMD EPYC, Intel Xeon).", "HSE06 single point, 4 runs (162 atoms): 443 to 691 s each on 16 vCPUs (AMD EPYC)."]}